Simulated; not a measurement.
{"material": "amorphous SiO₂/largely crystalline HfO₂ with an oxide layer of 75% Mo and 25% In", "family": "dipole layers between amorphous silica and largely crystalline hafnia", "design": {"dopant": "Mo", "codopant": "In", "share": 25}, "added_cations_1e14_per_cm2": {"In": 1.81, "Mo": 5.44}, "method": "Learned potentials made this structure. NEP89 quenched the two films, and PET-MAD relaxed them, and then, with every mass set to 25 u, melted the middle of the stack at 5000 K, held it at 3200 K for 4.5 ps, cooled it to 1400 K in 9 ps and then to 100 K, and relaxed it. r²SCAN at 500 eV (PAW, Γ point, dipole correction) then relaxed it for up to 12 steps, towards 0.12 eV/Å. Atoms tagged 0 stayed where the potentials put them, and those tagged 2 moved as one body. The undoped stacks' and crystalline oxides' values were calculated beforehand in the DFT code, with the same PAW files. A threshold shift is the vacuum step of a blank, which is the same stack with a layer of HfO₂, less this stack's.", "check_against_measurements": "This method missed its check: for six elements, differences between mean shifts were 0.32 V off, where 0.25 was allowed and predicting no change gives 0.44. That supports a large change's direction, and not its size. The other quantities are unchecked. No measured shift was compared for In. No measured shift was compared for Mo.", "limits": "There is no silicon channel, gate metal or fixed charge, and the layer was put at the interface by hand. The potentials have no explicit long-range electrostatics. PET-MAD's energies favour large dipoles more than r²SCAN's do, so it probably exaggerates differences between layers. The slab's free faces can set its gap. The melt's height is fixed by an assumed volume for each oxide, which the added thickness mostly repeats.", "note": "This is one small glass. Its step scatters from glass to glass by 0.6 to 1.2 V, depending on the layer, so only the mean of many is a prediction. A state's shares are as the DFT code divides it among the atoms, and another division would give other shares.", "zero_of_the_shifts": "The blank only adds HfO₂ to HfO₂, which should shift nothing, yet its vacuum step lies 0.26 ± 0.05 V from that of the stack with no layer, for an unknown cause. So the zero of these shifts is unsure by about that much, and those from the blank were mostly more negative than the measured ones.", "threshold_shift_of_all_cells_V": {"mean": -0.289, "standard_error": 0.073, "cells": 125, "mean_from_the_stack_with_no_layer": -0.028}, "r2SCAN": {"vacuum_step_hafnia_less_silica_eV": -0.281, "slab_gap_eV": 2.265, "highest_filled_state_shares": {"Si": 0.0, "O": 0.95, "Hf": 0.03, "Mo": 0.01, "In": 0.01}, "lowest_empty_state_shares": {"Si": 0.01, "O": 0.38, "Hf": 0.01, "Mo": 0.55, "In": 0.05}, "threshold_shift_V": -2.024, "largest_force_left_eV_per_angstrom": 0.528, "dopants": {"In": {"effective_coordination_number": 5.13, "oxygen_bond_angstrom": 2.151, "share_of_its_oxygens_on_Si": 0.18, "share_of_its_oxygens_on_Hf": 0.45}, "Mo": {"effective_coordination_number": 4.15, "oxygen_bond_angstrom": 1.805, "share_of_its_oxygens_on_Si": 0.11, "share_of_its_oxygens_on_Hf": 0.52}}, "Si_O_Si_bridges": 46, "oxygens_on_one_Si": 4, "O_O_bonds": 0}, "structure_from_the_learned_potentials": {"cell_angstrom": [10.5, 10.5, 31.0], "elements": "Si O Si Si Si O O Si O O Si O O O O O Si O Si O O O O Si O Si Si O O O O Si O O O Si Si Si O O O Si Si Si Si O Si O O O O O O Si O O Si O O O O O O O O O Si O O Si O O Hf Hf O O O O Hf O Hf O O O O O O O Hf O O O O Hf Hf O O O Hf Hf O O Hf Hf O O O Hf O O O O O O O Hf Hf O Hf O O O O O O O O Hf O Hf O Hf Hf O O Hf O Hf O Hf O Hf Hf O O Mo Mo O O Mo O O O O O O O O Mo O O O In Mo O Mo O O O O O In O", "tags": "00010100000110000111010101100011010000111011011010101100001101001110101121222121112211121121222212212221221122112221221111221112121121122122111111111111111111111111111111111", "positions_angstrom": [[4.517, 4.554, 6.49], [3.075, 4.313, 7.183], [4.161, 9.939, 6.507], [6.926, 0.109, 12.72], [8.043, 7.101, 6.572], [4.391, 0.416, 10.449], [4.951, 3.144, 5.833], [3.866, 0.668, 8.988], [1.1, 3.578, 8.85], [8.564, 9.489, 8.938], [5.426, 1.963, 6.85], [10.355, 0.322, 10.665], [0.488, 2.125, 12.552], [9.339, 2.092, 8.578], [1.422, 2.11, 6.742], [8.844, 5.83, 5.976], [1.598, 0.598, 7.323], [8.343, 4.677, 16.193], [3.979, 0.87, 11.92], [6.007, 6.872, 12.408], [9.036, 8.365, 6.634], [3.112, 3.839, 14.114], [6.899, 2.22, 7.416], [0.568, 6.037, 13.975], [2.257, 0.732, 8.801], [5.006, 6.162, 11.362], [8.965, 9.864, 10.494], [7.51, 6.721, 8.07], [4.508, 1.939, 8.204], [8.569, 0.456, 6.681], [1.554, 8.327, 12.031], [0.016, 8.506, 12.527], [5.689, 4.797, 7.596], [2.851, 5.214, 16.835], [2.621, 10.382, 6.287], [6.006, 6.187, 8.369], [9.541, 4.578, 6.691], [8.461, 1.982, 7.197], [4.6, 4.772, 12.053], [5.722, 6.03, 9.942], [9.447, 8.512, 11.316], [9.264, 9.726, 7.471], [3.369, 3.856, 12.49], [2.844, 7.528, 12.611], [1.624, 3.633, 7.297], [2.402, 0.366, 12.079], [0.797, 0.634, 11.977], [5.227, 0.574, 6.035], [7.867, 1.059, 13.584], [0.638, 4.596, 6.432], [1.976, 4.14, 11.708], [5.017, 7.252, 7.648], [0.061, 10.093, 13.079], [5.69, 7.964, 13.556], [9.304, 4.631, 8.325], [4.519, 5.859, 5.499], [5.155, 7.275, 6.022], [0.322, 10.137, 7.516], [2.134, 6.416, 13.604], [5.319, 0.514, 12.751], [6.736, 7.377, 5.638], [10.205, 7.396, 13.648], [4.384, 8.617, 5.6], [4.37, 9.854, 8.146], [7.638, 10.469, 11.219], [9.915, 3.668, 10.795], [0.451, 3.694, 12.04], [8.979, 3.137, 6.175], [4.052, 8.297, 13.425], [10.008, 3.449, 9.21], [3.863, 2.434, 12.029], [10.454, 4.822, 13.078], [3.602, 2.864, 23.981], [1.8, 6.451, 21.316], [8.845, 1.453, 23.496], [3.604, 1.491, 25.456], [1.854, 3.981, 23.679], [0.157, 6.72, 19.707], [0.103, 2.867, 23.977], [1.998, 4.97, 19.698], [5.238, 1.196, 21.329], [9.181, 2.358, 17.34], [5.35, 1.453, 23.495], [3.6, 6.751, 25.426], [3.727, 2.624, 21.911], [2.403, 7.576, 19.681], [6.923, 2.645, 21.566], [1.857, 9.238, 23.667], [6.953, 9.027, 20.16], [10.244, 2.795, 15.097], [7.102, 4.312, 25.5], [0.241, 7.894, 21.82], [3.599, 4.309, 25.501], [0.105, 8.121, 23.947], [5.35, 5.459, 25.065], [8.851, 3.978, 23.684], [5.325, 10.034, 16.327], [3.608, 9.547, 25.485], [8.855, 0.197, 25.073], [0.251, 8.805, 19.699], [5.35, 3.979, 23.689], [0.104, 4.312, 25.494], [7.105, 8.118, 23.952], [5.373, 6.343, 21.436], [0.101, 6.751, 25.419], [5.348, 6.706, 23.473], [5.233, 10.267, 19.554], [9.049, 6.61, 21.25], [5.359, 9.236, 23.67], [1.854, 6.711, 23.469], [1.901, 10.115, 19.849], [0.187, 4.408, 17.933], [7.099, 1.493, 25.457], [0.106, 9.549, 25.485], [0.104, 1.492, 25.446], [8.739, 1.174, 21.353], [3.606, 8.119, 23.949], [7.099, 6.752, 25.428], [3.547, 3.794, 20.317], [10.331, 10.488, 21.178], [0.151, 5.163, 21.684], [8.896, 2.689, 19.995], [8.846, 6.708, 23.47], [7.109, 9.548, 25.491], [3.537, 5.346, 21.672], [3.564, 7.878, 21.886], [6.948, 0.036, 21.63], [1.854, 5.459, 25.058], [6.934, 8.46, 17.954], [7.1, 2.865, 23.982], [0.04, 2.469, 21.857], [4.754, 1.018, 17.874], [8.852, 5.459, 25.06], [0.946, 8.438, 17.715], [5.326, 7.734, 20.001], [5.357, 0.197, 25.074], [1.858, 1.455, 23.494], [0.176, 3.87, 20.15], [8.854, 9.236, 23.668], [1.858, 0.197, 25.071], [3.583, 0.076, 21.624], [1.635, 1.023, 21.372], [3.644, 9.026, 20.233], [7.252, 5.414, 21.511], [6.914, 3.795, 18.491], [9.903, 4.083, 16.32], [7.35, 4.001, 20.101], [5.324, 4.826, 15.619], [8.773, 8.242, 19.975], [5.69, 8.362, 16.702], [4.295, 7.686, 17.403], [4.08, 2.569, 16.682], [8.035, 0.262, 19.479], [8.533, 10.372, 16.234], [0.814, 10.432, 15.588], [5.402, 4.676, 20.18], [8.829, 5.082, 19.778], [0.405, 5.566, 15.511], [8.441, 0.83, 17.727], [7.11, 7.833, 21.842], [3.144, 10.294, 17.545], [3.588, 6.963, 11.286], [1.51, 6.42, 18.043], [3.822, 4.129, 15.833], [1.8, 2.522, 20.069], [1.331, 0.012, 17.288], [1.343, 1.705, 17.477], [5.986, 7.464, 15.077], [6.792, 9.113, 13.336], [10.168, 10.425, 18.344], [4.643, 2.189, 19.531], [9.581, 0.852, 14.669], [6.703, 1.311, 17.549]]}, "structure_after_r2SCAN": {"cell_angstrom": [10.5, 10.5, 31.0], "elements": "Si O Si Si Si O O Si O O Si O O O O O Si O Si O O O O Si O Si Si O O O O Si O O O Si Si Si O O O Si Si Si Si O Si O O O O O O Si O O Si O O O O O O O O O Si O O Si O O Hf Hf O O O O Hf O Hf O O O O O O O Hf O O O O Hf Hf O O O Hf Hf O O Hf Hf O O O Hf O O O O O O O Hf Hf O Hf O O O O O O O O Hf O Hf O Hf Hf O O Hf O Hf O Hf O Hf Hf O O Mo Mo O O Mo O O O O O O O O Mo O O O In Mo O Mo O O O O O In O", "tags": "00010100000110000111010101100011010000111011011010101100001101001110101121222121112211121121222212212221221122112221221111221112121121122122111111111111111111111111111111111", "positions_angstrom": [[4.517, 4.554, 6.49], [3.075, 4.313, 7.183], [4.161, 9.939, 6.507], [6.761, -0.364, 12.659], [8.043, 7.101, 6.572], [4.294, 0.762, 10.495], [4.951, 3.144, 5.833], [3.866, 0.668, 8.988], [1.1, 3.578, 8.85], [8.564, 9.489, 8.938], [5.426, 1.963, 6.85], [10.232, 0.163, 10.712], [0.357, 1.874, 12.618], [9.339, 2.092, 8.578], [1.422, 2.11, 6.742], [8.844, 5.83, 5.976], [1.598, 0.598, 7.323], [7.902, 4.396, 15.985], [3.839, 0.648, 12.025], [5.741, 6.244, 12.596], [9.036, 8.365, 6.634], [3.339, 4.1, 14.154], [6.899, 2.22, 7.416], [0.327, 5.809, 14.028], [2.257, 0.732, 8.801], [4.871, 5.712, 11.336], [8.891, 9.692, 10.515], [7.51, 6.721, 8.07], [4.508, 1.939, 8.204], [8.569, 0.456, 6.681], [1.437, 7.995, 11.999], [-0.09, 8.245, 12.5], [5.689, 4.797, 7.596], [2.274, 4.898, 16.949], [2.621, 10.382, 6.287], [6.006, 6.187, 8.369], [9.541, 4.578, 6.691], [8.461, 1.982, 7.197], [4.562, 4.15, 11.661], [5.64, 5.993, 9.94], [9.376, 8.307, 11.258], [9.264, 9.726, 7.471], [3.402, 3.551, 12.621], [2.672, 7.16, 12.652], [1.624, 3.633, 7.297], [2.275, 0.108, 11.96], [0.674, 0.399, 12.029], [5.227, 0.574, 6.035], [7.64, 0.564, 13.601], [0.638, 4.596, 6.432], [1.986, 3.728, 11.837], [5.017, 7.252, 7.648], [-0.013, 9.809, 13.098], [5.517, 7.542, 13.544], [9.304, 4.631, 8.325], [4.519, 5.859, 5.499], [5.155, 7.275, 6.022], [0.322, 10.137, 7.516], [1.888, 6.226, 13.744], [5.148, -0.048, 12.654], [6.736, 7.377, 5.638], [9.984, 7.15, 13.6], [4.384, 8.617, 5.6], [4.37, 9.854, 8.146], [7.499, 10.179, 11.18], [9.939, 3.525, 10.802], [0.416, 3.426, 12.096], [8.979, 3.137, 6.175], [3.911, 7.95, 13.366], [10.008, 3.449, 9.21], [3.714, 2.0, 12.876], [10.382, 4.557, 13.096], [2.887, 2.628, 24.016], [1.121, 6.228, 21.362], [8.13, 1.217, 23.531], [2.889, 1.256, 25.491], [1.14, 3.746, 23.714], [-0.514, 6.484, 19.763], [-0.612, 2.631, 24.012], [1.271, 4.71, 19.755], [4.531, 0.958, 21.373], [8.61, 2.134, 17.33], [4.636, 1.217, 23.53], [2.885, 6.515, 25.462], [3.036, 2.391, 21.939], [1.802, 7.276, 19.69], [6.206, 2.42, 21.566], [1.142, 9.002, 23.702], [6.264, 8.805, 20.217], [9.827, 2.454, 15.15], [6.388, 4.076, 25.535], [-0.462, 7.67, 21.844], [2.884, 4.073, 25.536], [-0.609, 7.886, 23.982], [4.636, 5.224, 25.1], [8.136, 3.743, 23.72], [4.642, 9.834, 16.296], [2.894, 9.312, 25.52], [8.14, -0.039, 25.108], [-0.512, 8.555, 19.777], [4.636, 3.744, 23.724], [-0.61, 4.076, 25.529], [6.39, 7.882, 23.987], [4.644, 6.143, 21.463], [-0.613, 6.516, 25.454], [4.633, 6.471, 23.508], [4.619, 10.081, 19.63], [8.344, 6.339, 21.307], [4.645, 9.0, 23.705], [1.14, 6.475, 23.504], [1.148, 9.861, 19.874], [-0.488, 4.176, 17.957], [6.385, 1.258, 25.492], [-0.608, 9.313, 25.52], [-0.61, 1.257, 25.482], [8.038, 0.95, 21.396], [2.892, 7.883, 23.984], [6.385, 6.516, 25.463], [2.844, 3.553, 20.356], [9.62, 10.251, 21.247], [-0.547, 4.935, 21.745], [8.185, 2.436, 20.009], [8.132, 6.472, 23.505], [6.394, 9.312, 25.526], [2.836, 5.104, 21.709], [2.87, 7.664, 21.891], [6.266, -0.181, 21.68], [1.139, 5.224, 25.093], [6.263, 8.326, 17.992], [6.385, 2.629, 24.017], [-0.677, 2.239, 21.891], [4.135, 0.773, 17.918], [8.137, 5.223, 25.095], [0.249, 8.167, 17.824], [4.641, 7.525, 19.997], [4.643, -0.039, 25.109], [1.144, 1.219, 23.529], [-0.546, 3.623, 20.222], [8.14, 9.001, 23.703], [1.143, -0.038, 25.106], [2.871, -0.155, 21.597], [0.927, 0.778, 21.423], [2.957, 8.816, 20.181], [6.532, 5.184, 21.55], [6.273, 3.573, 18.525], [9.438, 3.808, 16.279], [6.617, 3.782, 20.154], [4.965, 4.872, 16.34], [8.05, 7.949, 20.004], [5.126, 8.174, 16.662], [3.736, 7.364, 17.217], [3.645, 2.368, 16.639], [7.443, -0.01, 19.525], [7.96, 10.164, 16.311], [0.381, 10.071, 15.791], [4.705, 4.464, 20.202], [8.151, 4.836, 19.846], [-0.001, 5.308, 15.525], [7.841, 0.634, 17.795], [6.374, 7.607, 21.88], [2.622, 9.833, 17.889], [3.396, 6.418, 11.401], [0.851, 6.156, 18.118], [3.542, 4.056, 16.039], [1.091, 2.267, 20.132], [0.822, -0.29, 17.529], [1.007, 1.403, 17.597], [5.781, 7.275, 15.116], [6.67, 8.578, 13.104], [9.591, 10.258, 18.39], [3.937, 1.967, 19.534], [9.259, 0.45, 14.809], [6.087, 1.064, 17.635]]}, "run_times": ["melt and quench of 2 cells with the learned potential PET-MAD, 64 runs (173 atoms): 3,303 to 6,552 s each on 4 vCPUs (AMD EPYC).", "r²SCAN relaxation, 128 runs (173 atoms): 122 to 1,024 s each on 16 vCPUs (AMD EPYC, Intel Xeon).", "HSE06 single point, 3 runs (173 atoms): 577 to 1,211 s each on 16 vCPUs (AMD EPYC, Intel Xeon)."]}